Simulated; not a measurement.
{"formula": "PtSn3S8", "space_group": "R-3m", "property": "band gap under pressure", "method": {"name": "r²SCAN+rVV10, from cells of slightly less and more volume with the shape and atoms relaxed, at 0 K", "program": "dft", "known_error": "In our tests of r²SCAN on nine mostly stiff crystals without moments, the gap's dE/d ln V was on average 1.0 eV from the measured one and its dE/dP 7 meV per GPa, though a soft crystal's error per GPa can be many times that."}, "notes": ["Its molecules, chains or layers are only weakly bound to one another, so the modulus, and any slope per GPa, is rough.", "The slopes leave out spin–orbit coupling, which can change them.", "The remaining notes are on the crystal's structure and ground state.", "The gap in r²SCAN+rVV10 is typically 20 to 30% too narrow, by our tests."], "values": {"gap_slope_with_pressure_meV_per_GPa": -158, "gap_slope_with_log_volume_eV": 4.03, "least_direct_gap_slope_with_log_volume_eV": 4.14, "hydrostatic_bulk_modulus_GPa": 25.5}, "structure": {"cell": {"a": 7.252, "c": 17.768}, "sites": [["Pt", "3a", 0, 0, 0], ["Sn", "9e", 0.5, 0, 0], ["S", "6c", 0, 0, 0.2502], ["S", "18h", 0.1565, 0.8435, 0.0778]], "relaxed_in": "r²SCAN+rVV10", "starting_structure": "a calculated one from the Alexandria database"}, "ground_state": {"method": "r²SCAN+rVV10", "program": "dft", "energy_above_hull_meV_per_atom": 15, "band_gap_eV": 1.14, "band_gap_with_spin_orbit_eV": 1.18, "magnetic_order": "none"}, "notes_on_the_results": {"notes": ["With 2% less and more volume (steps of 0.02 in ln V), and the shape and atoms relaxed, the pressure changes by +0.57 and −0.45 GPa, which is a bulk modulus of 25.5 GPa. Each 1% of volume changes a by 0.09% and c by 0.82%.", "The r²SCAN+rVV10 gap changes by −82 meV when squeezed and by +79 meV when stretched, so dE/d ln V is 4.03 eV and dE/dP is −158.3 meV per GPa.", "The least direct gap changes by −85 meV when squeezed and by +81 meV when stretched, so its dE/d ln V is 4.14 eV and its dE/dP is −162.7 meV per GPa."]}, "run_times": {"this_property": ["r²SCAN+rVV10 relaxation in a fixed cell, 5 runs (12 atoms, 5×5×5 k-mesh): from 6 s (1 step) to 13 s (4 steps) on 16 vCPUs (AMD EPYC), summing to 48 s.", "r²SCAN+rVV10 single point with band energies, 3 runs (12 atoms, 50 k-points, bands at 14 k-points): 10 s each on 4 vCPUs (AMD EPYC), summing to 30 s.", "Together these used 15 vCPU-minutes."]}}